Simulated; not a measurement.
{"formula": "K6V3Cl14", "space_group": "P3", "property": "Bader charges", "method": {"name": "r²SCAN+U+rVV10 (U = 1 eV on V), with Bader's analysis of the density", "program": "our DFT code", "known_error": "In our tests on over 100 crystals, our DFT code's and VASP's mean charges of an element differed by 0.01 e in the median, and by about 0.3 e at most, in perchlorates, where our DFT code's match a calculation with all the electrons."}, "notes": ["Sites are numbered by element in the order of the structure's list, and are given only where an element's atoms differ by 0.05 e or more.", "A Bader charge is not an oxidation state: in a salt it's usually smaller, and in an alloy it also counts how the atoms share the space.", "Our own script averages the atoms' charges, and gives any maximum of the density on a bond between two like atoms of a non-metal or metalloid to those atoms.", "The remaining notes are on the crystal's structure and ground state.", "In our tests on five chlorides and bromides, the gap in r²SCAN with a U was up to 1.5 eV too narrow.", "r²SCAN+U+rVV10 can choose the wrong magnetic order, or give one to a crystal that really has none."], "caution": "The crystal's structure or ground state is in some doubt; see the notes after the results.", "values": {"mean_charges_e": {"K": 0.86, "V": 1.64, "Cl": -0.72}, "charges_of_unlike_sites_e": {"V1": 1.74, "V2": 1.74, "V3": 1.45, "Cl1": -0.66, "Cl2": -0.68, "Cl3": -0.65, "Cl4": -0.65, "Cl5": -0.8, "Cl6": -0.81}, "mean_basin_volumes_Å3": {"K": 20.5, "V": 11.3, "Cl": 33.6}}, "structure": {"cell": {"a": 11.043, "c": 6.01}, "sites": [["K", "3d", 0.0159, 0.4589, 0], ["K", "3d", 0.3172, 0.2107, 0.4621], ["V", "1a", 0, 0, 0.0393], ["V", "1b", "1/3", "2/3", 0.5654], ["V", "1c", "2/3", "1/3", 0.7215], ["Cl", "1a", 0, 0, 0.6676], ["Cl", "1b", "1/3", "2/3", 0.1914], ["Cl", "3d", 0.0814, 0.217, 0.1713], ["Cl", "3d", 0.1991, 0.7512, 0.689], ["Cl", "3d", 0.4419, 0.2532, 0.9464], ["Cl", "3d", 0.5208, 0.1093, 0.4965]], "relaxed_in": "r²SCAN+U+rVV10 (U = 1 eV on V)", "starting_structure": "a calculated one from the Alexandria database"}, "ground_state": {"method": "r²SCAN+U+rVV10", "program": "our DFT code", "energy_above_hull_meV_per_atom": 73, "magnetic_order": "ferromagnetic", "kind_of_order_is_decided_in_this_method": false}, "notes_on_the_results": {"notes": ["The remaining notes are on the crystal's structure and ground state.", "The magnetic order is undecided, since the lowest states are too close to rank with confidence."]}, "run_times": {"this_property": ["Our DFT code, r²SCAN+U+rVV10 single point with Bader charges (23 atoms, 72 k-points, spin-polarised): 1.8 min on 16 vCPUs (Intel Xeon)."]}}